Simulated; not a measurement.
{"formula": "TlAg2AsSe4", "space_group": "I222", "property": "plasma frequency and Fermi velocity", "method": {"name": "r²SCAN+rVV10", "program": "The DFT code and BoltzTraP2 26.3.1", "known_error": "In our tests on 28 metals, its plasma frequencies missed the measured ones by 13% in the median and were mostly too high, most of all in the magnets Fe and FeSn, at 1.7 and 2.6 times the measured."}, "notes": ["BoltzTraP2 interpolated the bands from 428 irreducible k-points. The sums over the Fermi surface are at 300 K, without spin–orbit coupling. The plasma frequency is Drude's, unscreened. All electrons are taken to have one mean free path λ, which isn't calculated. Correlations that make electrons heavier are left out.", "The remaining notes are on the crystal's structure and ground state.", "r²SCAN+rVV10 puts Cu's and Ag's filled d levels too high, so such a compound's gap is typically 0.6 to 1.1 eV too narrow, and can close."], "caution": "Some of these results are doubtful; see the notes after them.", "values": {"plasma_frequency_eV": 0.24, "rms_fermi_velocity_1e5_m_per_s": 1.87, "resistivity_times_mean_free_path_1e-16_ohm_m2": null, "lowest_plasma_frequency_eV": 0.22, "highest_plasma_frequency_eV": 0.25, "resistivity_times_mean_free_path_along_best_axis_1e-16_ohm_m2": null, "resistivity_times_mean_free_path_along_worst_axis_1e-16_ohm_m2": null}, "structure": {"cell": {"a": 7.057, "b": 7.158, "c": 8.173}, "sites": [["Tl", "2a", 0, 0, 0], ["Ag", "4j", 0, 0.5, 0.1878], ["As", "2c", 0, 0, 0.5], ["Se", "8k", 0.1938, 0.1967, 0.3438]], "relaxed_in": "r²SCAN+rVV10", "starting_structure": "a calculated one from the Alexandria database"}, "ground_state": {"method": "r²SCAN+rVV10", "program": "dft", "energy_above_hull_meV_per_atom": 23, "magnetic_order": "none"}, "notes_on_the_results": {"notes": ["The plasma frequency is 0.25 eV along a, 0.23 along c and 0.22 along b, with a root mean square of 0.24. On their own k-mesh, these sums have 0.016 states per eV and atom at the Fermi level.", "The resistivity times λ is 1700 × 10⁻¹⁶ Ω m² along c, 1800 along a and 2100 along b, with a harmonic mean of 1800. A product of over 999 isn't given as a value, since it is only rough, and the k-mesh's noise can make it far too low.", "In this method it has few carriers, whose number rests on a slight overlap of the bands, so these figures are only rough."]}, "run_times": {"this_property": ["r²SCAN+rVV10 single point with band energies, 5 runs (8 atoms, 6×6×6 k-mesh): from 17 s (bands at 320 k-points) to 23 s (bands at 428 k-points) on 16 vCPUs (Intel Xeon), summing to 99 s.", "BoltzTraP2, band interpolation and Boltzmann transport, 3 runs (8 atoms, 2 bands): from 2 s (64 irreducible k-points) to 2 s (428 irreducible k-points) on 4 vCPUs (AMD EPYC), summing to 6 s.", "Together these used 27 vCPU-minutes."]}}